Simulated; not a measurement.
{"material": "amorphous Ni₆₅Ta₃₀B₅", "nominal_atomic_percent": {"B": 5.0, "Ni": 65.0, "Ta": 30.0}, "how_its_cells_were_made": "The learned potential PET-MAD-S 1.6 cooled 6 melts of about 100 atoms (starting temperature 4300 to 4400 K) at 120 K/ps, with its pressure corrected to DFT's, to 45% of their starting temperature, and then to 300 K in a few ps. VASP, in r²SCAN at one k-point, without spin, then relaxed each glass's atoms and volume at 0 K. So fast a quench leaves more disorder than a real glass has, and the composition may really crystallise or unmix.", "cell": "Number 3 of 6. One cell's values scatter about the glass's.", "atoms_in_the_cell": {"B": 5, "Ni": 63, "Ta": 29}, "structure": {"method": "A learned potential's quench, relaxed in r²SCAN by VASP.", "cubic_cell_side_angstrom": 10.669, "positions_angstrom": {"B": [[5.68, 7.24, 6.37], [8.69, 7.21, 1.97], [2.15, 4.31, 6.85], [1.77, 8.17, 7.19], [2.85, 2.63, 6.77]], "Ni": [[4.89, 7.44, 10.28], [1.55, 0.75, 7.17], [4.69, 8.29, 7.65], [6.26, 4.89, 3.7], [1.14, 4.95, 5.21], [8.42, 5.4, 2.94], [7.21, 7.05, 5.01], [5.05, 6.02, 8.31], [0.25, 9.54, 0.48], [8.53, 9.51, 4.91], [9.28, 6.61, 8.87], [4.44, 5.71, 2.29], [2.9, 9.29, 5.85], [2.82, 6.55, 0.84], [4.77, 9.81, 9.54], [2.55, 6.19, 3.6], [1.21, 2.87, 3.4], [4.91, 10.49, 7.12], [8.62, 10.28, 10.03], [10.07, 1.14, 0.51], [1.43, 2.98, 8.24], [0.2, 5.35, 3.08], [9.3, 7.87, 6.62], [8.81, 10.24, 7.48], [7.99, 0.87, 3.85], [8.28, 4.61, 7.5], [3.62, 1.17, 5.68], [4.85, 4.75, 10.53], [0.14, 9.49, 3.49], [8.28, 2.15, 9.93], [2.43, 8.6, 2.93], [9.8, 3.45, 4.23], [0.78, 7.32, 10.11], [1.05, 2.9, 0.01], [6.6, 9.3, 0.64], [3.85, 10.43, 3.47], [7.43, 3.96, 0.64], [9.35, 7.53, 3.81], [0.28, 9.59, 6.16], [7.21, 5.74, 9.62], [7.03, 0.51, 5.99], [3.44, 2.09, 2.91], [4.08, 3.99, 7.46], [1.28, 2.6, 5.68], [6.3, 10.17, 2.88], [6.96, 8.91, 6.75], [9.01, 8.04, 0.11], [8.31, 2.1, 7.58], [7.63, 3.1, 2.98], [3.4, 2.48, 0.33], [5.6, 2.29, 6.66], [4.82, 6.75, 4.38], [4.7, 8.36, 2.05], [7.03, 7.97, 2.96], [10.21, 3.57, 6.74], [2.74, 9.68, 8.28], [7.36, 6.63, 7.32], [9.1, 5.75, 0.6], [5.74, 2.23, 10.48], [0.7, 5.23, 0.37], [10.23, 1.27, 8.66], [2.79, 7.33, 8.83], [10.1, 1.24, 2.98]], "Ta": [[7.47, 1.26, 1.34], [1.69, 0.68, 9.79], [1.66, 0.66, 1.81], [6.55, 6.42, 1.19], [9.78, 3.98, 9.34], [4.6, 0.32, 1.11], [0.47, 7.41, 1.88], [9.78, 1.07, 5.67], [8.81, 9.61, 2.12], [6.38, 3.64, 8.68], [0.97, 7.53, 4.96], [5.87, 4.97, 6.03], [7.03, 8.24, 9.14], [9.29, 5.65, 5.42], [3.98, 1.63, 8.6], [3.51, 3.89, 4.7], [0.64, 6.07, 7.6], [7.76, 3.06, 5.46], [2.34, 4.24, 1.82], [5.31, 9.11, 4.92], [1.66, 0.41, 4.46], [10.63, 9.06, 8.63], [6.72, 0.51, 8.66], [2.76, 8.9, 0.28], [2.61, 4.9, 9.38], [9.82, 3.41, 1.65], [3.3, 6.41, 6.41], [5.29, 3.43, 1.95], [5.58, 1.53, 4.12]]}}, "density": {"method": "The volume that VASP's r²SCAN gave after the learned potential's quench.", "known_error": "Against 31 measured amorphous metals it was 3% high on average, and its root-mean-square error in a change was 9%.", "g_per_cm3": 12.3}, "resistivity": {"method": "Calculated by the Kubo–Greenwood formula, in r²SCAN without spin, by our plane-wave PAW DFT code, at 500 eV on a shifted 3×3×3 mesh. The formula's delta function is broadened to a half-width of 0.1 eV at 1/e of its height. The conductivity is averaged over the axes. The structure is VASP's relaxed one, with no thermal motion, so the temperature enters only by the Fermi function. Spin–orbit coupling, localisation beyond the cell, and a real sample's impurities, voids and surfaces are left out.", "known_error": "It narrowly missed our bar on 93 measured amorphous metals with under 40% of Mn, Fe and Co. It was about 10% low on average, and the root-mean-square error of the logarithm was 26% (32% among films), against 53% for one constant. By a split made afterwards, the 71 that are based on transition metals give 21% against 28%, with 83% of clearly different pairs in the right order, where our bar is 85%. All ten that measure over 300 µΩ cm came out at 0.4 to 0.7 of that. Only one of the 93 held nitrogen, and none was a boride or phosphide of an early transition metal.", "cautions": ["Some of these results are doubtful; see the notes after them."], "at_300_k_microohm_cm": 159.0, "at_other_broadenings_microohm_cm": {"0.05 eV": 150.0, "0.2 eV": 164.0, "0.4 eV": 158.0}, "notes_on_the_results": {"cautions": ["In this cell, Bragg reflections are stronger than in most of our glasses, and such partial order can lower the resistivity.", "Among the checked alloys that were calculated at 100 to 200 µΩ cm, one constant did as well as this method (22%), so a small difference from another such alloy may not be real."]}}, "density_of_states": {"method": "Our sums over the same levels, in r²SCAN without spin, by our plane-wave PAW DFT code, each broadened by exp(−x²/s²) with s = 0.15 eV, and counting both spins.", "known_error": "It wasn't checked against measurements. A measured Sommerfeld coefficient is larger than the bare one, by the electrons' coupling to vibrations and spins.", "at_the_fermi_level_per_ev_and_atom": 0.72}, "run_times": ["r²SCAN ground state and Kubo–Greenwood sums in our DFT code (97 atoms): 273 s on 16 vCPUs (AMD EPYC)."]}